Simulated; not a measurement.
{"formula": "LuMnO3", "space_group": "P6_3cm", "property": "relaxed structure and ground state", "method": {"name": "HSEsol", "program": "dft", "in_general": "The crystal is relaxed with density functional theory in a plane-wave PAW code, using HSEsol, a hybrid of PBEsol with a quarter of exact exchange at short range, with spin. DFT starts from a learned potential's guess (PET-MAD or PET-OMat) where that lies near the starting structure, and from the starting structure too where the guess goes far. A few collinear magnetic orders are tried wherever a moment survives, and the relaxation keeps the starting symmetry unless such an order lowers it. All this is at 0 K, for perfectly ordered crystals, without zero-point energy, spin–orbit coupling, a Hubbard U or long-range dispersion forces. Here r²SCAN relaxes each crystal first and searches its magnetic orders. HSEsol then relaxes it again on a coarser k-mesh, and its energy is corrected to the usual mesh by the change that r²SCAN shows between the two. In HSE06, where we tested it, that leaves an error of about 2 meV per atom in an insulator, and up to 20 in a metal. Where both functionals give a crystal no moments and a gap of over 0.15 eV, and r²SCAN shows that the coarser mesh displaces its structure, that is corrected in the same way.", "caveats": ["HSEsol keeps HSE06's screening length, which HSE06's authors chose partly by its agreement with 13 solids' measured band gaps, and this crystal may have been among them."]}, "structure": {"cell": {"a": 5.977, "c": 11.277}, "sites": [["Lu", "2a", 0, 0, 0], ["Lu", "4b", "1/3", "2/3", 0.0464], ["Mn", "6c", 0.3336, 0, 0.2764], ["O", "2a", 0, 0, 0.3013], ["O", "4b", "1/3", "2/3", 0.2554], ["O", "6c", 0.3042, 0, 0.1128], ["O", "6c", 0.362, 0, 0.4398]], "relaxed_in": "HSEsol", "starting_structure": "a measured one from the Crystallography Open Database", "before_relaxation": {"space_group": "P6_3cm", "cell": {"a": 6.038, "c": 11.361}, "sites": [["Lu", "2a", 0, 0, 0], ["Lu", "4b", "1/3", "2/3", 0.0436], ["Mn", "6c", 0.3355, 0, 0.2747], ["O", "2a", 0, 0, 0.3024], ["O", "4b", "1/3", "2/3", 0.2549], ["O", "6c", 0.307, 0, 0.1097], ["O", "6c", 0.3614, 0, 0.4377]]}}, "values": {"volume_Å3_per_atom": 11.63, "density_g_per_cm3": 7.94, "formation_energy_eV_per_atom": -2.951, "band_gap_eV": 2.66, "least_direct_gap_eV": 2.66, "magnetic_order": "ferrimagnetic", "net_spin_moment_μB_per_formula_unit": 1.33, "largest_atomic_spin_moment_μB": 3.2}, "measured": ["Measured at 293 K: a = 6.038 Å and c = 11.361 Å (Acta Crystallographica E, 2001; COD 2200582). The relaxed volume is 2.7% smaller. In the measured cell, the relaxed fractional coordinates put every atom within 0.04 Å of its measured place."], "notes_on_the_results": {"notes": ["Relaxed LuMnO₃: space group P6_3cm, 30 atoms in the primitive cell, 11.63 Å³ per atom, 7.94 g/cm³", "Neighbours: Lu1 and Lu2 have 7 O at 2.21 to 2.36 Å. Mn has 5 O (2 at 1.85 and 3 at 2.01 Å) [MnO₅ trigonal bipyramid]. O1 and O2 have 3 Mn at 2.01 Å and 1 Lu at 2.24 to 2.36 Å. O3 and O4 have 1 Mn at 1.85 Å and 3 Lu at 2.21 to 2.27 Å. The shortest Lu–Mn distance is 3.21 Å, Mn–Mn 3.45 Å and Lu–Lu 3.45 Å.", "Formation energy: −2.951 eV per atom, from hcp Lu (space group P6_3/mmc, ferromagnetic in the lowest state that our search found in HSEsol, unlike the real metal), antiferromagnetic δ-Mn (space group Im-3m, not its usual form) and O₂ molecules.", "Magnetism: undecided, since the lowest states are too close to rank with confidence. One has opposed spins and no net moment, and the results here are for another, which is ferrimagnetic, with a net moment of 1.33 μB per formula unit (μ₀M = 0.267 T). That doubt is from r²SCAN's search. Spins are opposed in 2/3 of the Mn–Mn pairs at 3.45 Å. The moments within atomic spheres, whose radii are about 0.4 of each atom's shortest bond and so grow with it, are Mn 3.20 and −3.16 μB. r²SCAN searched the magnetic orders from 13 collinear starts, and its best with opposed spins was then relaxed in HSEsol, as were parallel spins. In HSEsol it lies 64 meV per Mn below them. On HSEsol's own k-mesh, which can miss the band edges, the parallel state's gap is 1.11 eV, against this one's 2.66. In r²SCAN itself, the best order with opposed spins lies 58 meV per Mn below parallel spins. The parallel state has little or no gap there.", "r²SCAN had relaxed the crystal to 11.86 Å³ per atom.", "Band gap (HSEsol): 2.66 eV, direct, at Γ. Both edges belong to the majority spin. On this structure r²SCAN's gap is 1.05 eV, and direct."], "on_the_method": {"caveats": ["Its ground state is ferrimagnetic by opposed spins, unequal in size or number, on sites that are all alike in the starting structure."]}}, "run_times": {"this_calculation": ["r²SCAN single point, 3 runs (30 atoms, spin-polarised): from 20 s (18 k-points) to 27 s (32 k-points) on 4 vCPUs (AMD EPYC), summing to 72 s.", "r²SCAN single point, 23 runs (spin-polarised): from 14 s (30 atoms, 75 k-points, light settings) to 3.8 min (60 atoms, 72 k-points) on 16 vCPUs, summing to 24 min.", "r²SCAN relaxation, 4 runs (spin-polarised): from 30 s (30 atoms, 32 k-points, 5 steps) to 76 s (30 atoms, 75 k-points, 5 steps) on 16 vCPUs, summing to 3.8 min.", "HSEsol single point, 4 runs (30 atoms, 18 k-points, spin-polarised): 2.1 to 3.1 min each on 32 vCPUs (AMD EPYC), summing to 10 min.", "HSEsol single point (30 atoms, 24 k-points, spin-polarised): 7.3 min on 16 vCPUs (Intel Xeon).", "PBEsol+U single point, 4 runs (30 atoms, spin-polarised): from 20 s (12 k-points) to 34 s (18 k-points) on 4 vCPUs (AMD EPYC), summing to 1.7 min.", "PBEsol+U search for the lowest filling of the orbitals, 2 runs (30 atoms, spin-polarised, light settings): 40 s (12 k-points) and 74 s (18 k-points) on 4 vCPUs (AMD EPYC).", "HSEsol relaxation, 2 runs (30 atoms, 18 k-points, spin-polarised): 7.2 min (6 steps) and 9.9 min (5 steps) on 32 vCPUs (AMD EPYC).", "r²SCAN single point with band energies, 2 runs (30 atoms, 120 k-points, spin-polarised): 55 s (bands at 56 k-points) and 72 s (bands at 4 k-points) on 16 vCPUs (AMD EPYC).", "Together these used 25 vCPU-hours."]}}